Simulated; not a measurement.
{"fragment": "Co(CO)3(NO)", "formula": "CoC3NO4", "covered_by": "CO*, 4 in the cell, or 3.4 a nm²", "face": "CoSi(100)", "about": "Part of a network of reactions for the thermal atomic layer deposition of CoSi on itself. The slab was cut from the crystal at rev-vdW-DF2's lattice (a = 4.419 Å), and is 7.5 Å thick, with its lowest 50% of atoms held and Co and Si outermost. In rev-vdW-DF2 it had the lowest surface energy, by only 1 to 3%, of 29 endings of 6 low-index faces that aren't polar, each in its smallest cell, at chemical potentials midway between those of the film's equilibria with its two neighbouring solids. In rev-vdW-DF2's tests of this slab with Cl, CO and an adatom, a finer k-mesh than the energies' moved an energy of adsorption by up to 0.008 eV (0.5%), a wider cell (where the site was the same) by 0.005 eV (0.3%), and more held layers by 0.01 eV (0.7%), where the percentages are of those energies' mean size. The clean slab has no moment in rev-vdW-DF2, but r²SCAN+rVV10 has a magnetic state that is 20 meV an atom lower, which isn't used.", "method": "Plane-wave PAW DFT in our DFT code. rev-vdW-DF2 made the structures and vibrations, from starts that learned potentials proposed, and r²SCAN+rVV10, optB88-vdW and RPBE are single points on those structures. optB88-vdW is close kin to rev-vdW-DF2, so their agreement shows little. RPBE has no dispersion, so it binds large fragments too weakly, to the slab and to each other. A star marks what is adsorbed. Energies are electronic, with no zero-point energy unless they say so. PET-MAD ran with D3 dispersion. The slab is Co48Si48, with its lowest 48 atoms held, in a cell of 1.17 nm² by 27.5 Å, with a dipole correction. Its k-mesh is 2×2 shifted for structures and 3×3 for energies, which are extrapolated from a Gaussian smearing of 0.2 eV. Each energy had a search for lower electronic states. rev-vdW-DF2's also tested for a magnet, and the other methods have spin only where it found one. In a bond or a structure the slab's atoms are marked (s) and the layer's (l), and z is from the slab's highest atom under the layer alone. Atoms count as bonded within 1.22 times the sum of their covalent radii plus 0.1 Å, and hollows of different stacking aren't told apart. Wavenumbers are with the slab held still, so by the reduced mass the stretch of a bond to one of its atoms is too low, by up to about half where that atom is much the lighter. The layer is held still too, so the stretch of a heavy atom's bond to one of its light atoms can be several times too low. The layer's copies are spectators, and whatever the equation names is added to them. Every structure has that same count, which stay whole on the slab but are arranged anew, and its energy is taken against the layer alone, as its own search arranged it, which needn't be the lowest way. What is added can squeeze the spectators into the rest of a small cell, which can cost more than on a wide face at this coverage. Only a metal atom that is added, bare or in a complex, may bond to spectators, and not if one of its ligands is their like. Any other bond to one counts as another species, and so as another step. Whether such a layer would form, or last at a process's temperature, isn't tested here.", "the_layer_alone_in_rev-vdW-DF2": {"copies_by_their_bonds": {"C to 1 Co": 4}}, "known_errors": ["Against 9 binding energies of H, O and small molecules on Ru, Rh and Ir, derived from measurements, the mean absolute error was 0.33 eV (29% of the mean size) in rev-vdW-DF2, 0.49 (43%) in r²SCAN+rVV10, 0.33 (29%) in optB88-vdW and 0.29 (25%) in RPBE. In rev-vdW-DF2, all of them were too strong. RPBE's error is mostly that of NH₃ and two alkanes, which it binds too weakly or not at all. In rev-vdW-DF2, 7 differences between them of over 0.2 eV (0.61 on average) were 25% off, and 100% had the right sign. So rev-vdW-DF2 missed our pass mark (0.2 eV and 25%, with differences under 50% off and 85% right in sign). Trends between faces are barely tested. No measured case had a halogen, a precursor or a large ligand, or was on Mo or a compound.", "In all 26 whole reactions that were checked against tabulated enthalpies (of metal halides, carbonyls and RuO₄), all four methods put the way from the gaseous precursor to the film too far uphill, by a mean 1.6 to 1.9 eV a molecule (47% to 57% of the mean size). Their spread doesn't show this error, and how it's shared among the steps is unknown.", "That check is of clean faces. Among spectators only two values were checked, water's binding among O on Ru and CO's barrier to burning among O on Rh (with 0.44 of a layer, against the measured 0.5), and the mean absolute error was 0.18 eV (20% of the mean size) in rev-vdW-DF2, 0.33 (37%) in r²SCAN+rVV10, 0.18 (21%) in optB88-vdW and 0.27 (30%) in RPBE. These are too few for a pass.", "A lower arrangement may exist. A fragment that is no step's reactant has seldom had such a start.", "Of 161 random states and tops on covered faces, a search twice as long from another seed found one lower by over 0.1 eV for 29 (18%), by 1.12 eV at most, and only a higher one for 25. It found one for 1 of the 2 that had none.", "In 14 random cases with no spin in the narrower cells, VASP's r²SCAN+rVV10 gave the saddles' heights over their two ends within 0.008 eV of this program's on average (1.0% of their mean size), and 0.04 eV at worst."], "search": "The learned potential PET-MAD relaxed 56 starts, and then 32 changes to the lowest. The starts brought the free molecule down onto the layer or into a hole in it, or took its poses from the clean face, so a lower form may lie behind a barrier. One more had DFT's state on the clean face, held while the spectators settled. Some were set aside, as it broke up (15 starts). Another learned potential relaxed the lowest again. DFT relaxed 7 of the proposed structures.", "reaction": "Co(CO)3(NO)(g) → Co(CO)3(NO)*", "its_energy_eV": {"covered": {"rev-vdW-DF2": -2.0, "r²SCAN+rVV10": -2.44, "optB88-vdW": -2.06, "RPBE": -0.19, "range": "2.25 eV, 135% of their mean size (0.44 eV without RPBE)", "signs": "agree"}}, "entrance": "PET-MAD pressed the molecule through the layer onto the slab and lifted it off in several ways, and DFT relaxed only the highest point of the lowest one or two, with the height of its centre held and springs that keep its bonds from stretching far, which can raise it. A point whose layer then moved by over 0.8 Å is passed over, so the easiest way in may be lower. It lay 4.4 Å from the slab, and at -0.21 eV against the free molecule in rev-vdW-DF2. So no clear barrier over the gas was seen, but the potential may hide one further in.", "in_rev-vdW-DF2": {"bonded": "Co to 1 Co and 1 Si; C to 1 Co; N to 1 Co; O to 1 Si", "bonds_to_the_slab_Å": {"Co1–Si(s)": [2.3], "Co1–Co(s)": [2.68], "C6–Co(s)": [1.82], "N8–Co(s)": [1.85], "O9–Si(s)": [1.8]}, "own_bonds_Å": {"Co1–C2": 1.8, "C2–O3": 1.15, "Co1–C4": 1.77, "C4–O5": 1.15, "Co1–C6": 2.14, "C6–O7": 1.17, "Co1–N8": 1.82, "N8–O9": 1.34}, "bader_charge_e": -1.19, "bader_charges_e": {"Co1": 0.56, "C2": 1.01, "O3": -1.08, "C4": 0.93, "O5": -1.1, "C6": 0.78, "O7": -1.09, "N8": -0.37, "O9": -0.82}, "work_function_eV": {"the_layer_alone": 5.53, "with_it": 5.68}, "to_the_nearest_spectators_Å": ["O9–C(l) 2.97", "O9–C(l) 2.99", "O5–O(l) 3.05"], "structure_Å": "Co1 0.00 0.00 1.93; C2 0.68 0.41 3.54; O3 1.12 0.61 4.58; C4 -1.13 -1.18 2.62; O5 -1.81 -1.97 3.10; C6 -1.25 1.73 1.82; O7 -1.53 2.39 2.74; N8 1.36 0.75 0.98; O9 2.20 1.66 1.51; Si(s) -0.43 -0.95 -0.12; Co(s) -1.30 1.37 0.03; Co(s) 1.26 0.76 -0.87; Si(s) 2.90 2.39 0.02; C(l) 5.15 1.41 1.71; C(l) 1.90 4.63 1.73; O(l) -1.11 -4.93 2.91"}, "notes": ["So that value says nothing of the layer's effect, and isn't given."], "doubts": ["Some of these results are doubtful; see the notes after them."], "notes_on_the_results": {"doubts": ["In rev-vdW-DF2 1 of 7 starts of Co(CO)3(NO)* didn't stay as they were. The lowest of those became CoN(CO)2* + CO* + O*, 2.31 eV below the given state, which may be short-lived.", "On PET-MAD 15 of 56 starts of Co(CO)3(NO)* broke up, so it may split where it reaches the slab, as most of those starts put it in a ready hole in the layer. Its state is only the lowest that stayed whole."]}, "run_times": ["a search for a fragment's layers with the learned potential PET-MAD (132 atoms): 5,881 s on 16 vCPUs (AMD EPYC).", "anneals by molecular dynamics, and relaxations with a learned potential, and not DFT (104 atoms): 109 s on one shared H100.", "relaxations with a learned potential, and not DFT, 2 runs (104 to 113 atoms): 1 s each on one shared H100.", "rev-vdW-DF2 relaxation of a slab in our DFT code, 12 runs (104 to 113 atoms): 105 to 1,027 s each on 16 vCPUs (AMD EPYC, Intel Xeon).", "rev-vdW-DF2 single point on a slab in our DFT code, with a search for lower electronic states, 7 runs (104 to 113 atoms): 38 to 1,063 s each on 16 vCPUs (AMD EPYC, Intel Xeon).", "a search for a fragment's poses with the learned potential PET-MAD (105 atoms): 2,188 s on 16 vCPUs (AMD EPYC).", "a search for a fragment's poses among spectators with the learned potential PET-MAD (113 atoms): 1,710 s on 16 vCPUs (Intel Xeon).", "a search for spectators' places around a held fragment with the learned potential PET-MAD (113 atoms): 279 s on 16 vCPUs (AMD EPYC).", "r²SCAN+rVV10 single point on a slab in our DFT code, with a search for lower electronic states, 4 runs (104 to 113 atoms): 171 to 663 s each on 16 vCPUs (AMD EPYC, Intel Xeon).", "optB88-vdW single point on a slab in our DFT code, with a search for lower electronic states, 4 runs (104 to 113 atoms): 51 to 237 s each on 16 vCPUs (AMD EPYC, Intel Xeon).", "RPBE single point on a slab in our DFT code, with a search for lower electronic states, 4 runs (104 to 113 atoms): 62 to 135 s each on 16 vCPUs (Intel Xeon).", "rev-vdW-DF2 force constants of an adsorbate by finite differences in our DFT code, 2 runs (113 atoms): 887 to 1,145 s each on 16 vCPUs (Intel Xeon).", "rev-vdW-DF2 relaxation with a molecule's height held in our DFT code, with the learned potential PET-MAD choosing the steps, 2 runs (113 atoms): 293 to 377 s each on 16 vCPUs (AMD EPYC, Intel Xeon)."]}